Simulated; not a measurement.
{"formula": "Rb4CuGe2O7", "space_group": "P-1", "property": "altermagnetism and spin splitting", "method": {"name": "r²SCAN+U (U = 3 eV on Cu)", "program": "dft", "known_error": "Its classing of a given order agreed with a second analysis for all 137 antiferromagnets in our tests, so it is as sure as the calculated order and structure."}, "notes": ["The remaining notes are on the crystal's structure and ground state.", "In our tests on ten oxides and oxychlorides of divalent Cu, the gap in r²SCAN with a U missed measured ones by 0.4 eV on average, and was from 1.0 too narrow to 0.4 too wide.", "r²SCAN+U can choose the wrong magnetic order, or give one to a crystal that really has none."], "values": {"is_altermagnet": false, "largest_spin_moment_within_a_sphere_μB": 0.64}, "structure": {"cell": {"a": 6.35, "b": 7.26, "c": 7.279, "alpha": 114.88, "beta": 107.02, "gamma": 99.11}, "sites": [["Rb", "2i", 0.1888, 0.7772, 0.4207], ["Rb", "2i", 0.4452, 0.7252, 0.9536], ["Cu", "1a", 0, 0, 0], ["Ge", "2i", 0.271, 0.2697, 0.4236], ["O", "1h", 0.5, 0.5, 0.5], ["O", "2i", -0.0031, 0.7405, 0.7505], ["O", "2i", 0.2864, 0.2612, 0.6589], ["O", "2i", 0.3025, 0.0456, 0.2181]], "relaxed_in": "r²SCAN+U (U = 3 eV on Cu)", "starting_structure": "a calculated one from the Open Quantum Materials Database"}, "ground_state": {"method": "r²SCAN+U", "program": "dft", "energy_above_hull_meV_per_atom": 17, "magnetic_order": "antiferromagnetic"}, "notes_on_the_results": {"notes": ["In the calculated order, spins are parallel out to 7.26 Å, and opposed in all of the Cu–Cu pairs at 7.28 Å and in all at 7.74 Å. The real crystal's pattern can be another.", "It isn't an altermagnet, since a translation takes one spin's atoms to the other's, which makes the two spins' bands the same at every k-point. None of the orders that were searched is one."]}}